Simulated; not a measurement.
{"formula": "Zr5AgIn4", "space_group": "P4/mmm", "property": "Bader charges", "method": {"name": "r²SCAN, with Bader's analysis of the density", "program": "our DFT code", "known_error": "In our tests on over 100 crystals, our DFT code's and VASP's mean charges of an element differed by 0.01 e in the median, and by about 0.3 e at most, in perchlorates, where our DFT code's match a calculation with all the electrons."}, "notes": ["Sites are numbered by element in the order of the structure's list, and are given only where an element's atoms differ by 0.05 e or more.", "A Bader charge is not an oxidation state: in a salt it's usually smaller, and in an alloy it also counts how the atoms share the space.", "Our own script averages the atoms' charges, and gives any maximum of the density on a bond between two like atoms of a non-metal or metalloid to those atoms.", "Electrons between the atoms, as in an electride, count as an atom's unless the density has a maximum there."], "structure": {"cell": {"a": 3.14, "c": 21.774}, "sites": [["Zr", "1a", 0, 0, 0], ["Zr", "2g", 0, 0, 0.2049], ["Zr", "2g", 0, 0, 0.4068], ["Ag", "1d", 0.5, 0.5, 0.5], ["In", "2h", 0.5, 0.5, 0.1022], ["In", "2h", 0.5, 0.5, 0.3061]], "relaxed_in": "r²SCAN", "starting_structure": "a calculated one from the Alexandria database"}, "values": {"mean_charges_e": {"Zr": 0.93, "Ag": -1.14, "In": -0.87}, "charges_of_unlike_sites_e": {"Zr1": 0.87, "Zr2": 0.87, "Zr3": 1.02}, "mean_basin_volumes_Å3": {"Zr": 18.0, "Ag": 23.1, "In": 25.4}}, "ground_state": {"method": "r²SCAN", "program": "our DFT code", "energy_above_hull_meV_per_atom": 20, "magnetic_order": "none"}, "run_times": {"this_property": ["Our DFT code, r²SCAN single point with Bader charges (10 atoms, 484 k-points): 27 s on 4 vCPUs (AMD EPYC)."]}}